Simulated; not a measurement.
{"formula": "SrF2", "space_group": "Fm-3m", "property": "the elastic constants, and the bulk, shear and Young's moduli, in a hybrid", "method": {"name": "small strains in a hybrid, starting from the crystal as relaxed in HSEsol", "program": "dft", "run_in": "HSEsol", "as_run": ["The DFT code strained the relaxed crystal in HSEsol. Its stresses are corrected for a coarse k-mesh by runs of r²SCAN."], "in_general": "The crystal is strained slightly along each independent direction, in the hybrid that relaxed it and its own magnetic order. Each cell's atoms are relaxed on a coarse k-mesh, and r²SCAN's change of stress on a fine one corrects for that, except in a magnetic or correlated insulator, or where a strain nearly closes r²SCAN's gap. The moduli are Hill's means at 0 K. The DFT code relaxes the crystal and each strained cell's atoms, and gives the stresses. Our own scripts combine them and fit the constants."}, "notes": ["The DFT code strained the relaxed crystal in HSEsol. Its stresses are corrected for a coarse k-mesh by runs of r²SCAN."], "values": {"bulk_modulus_in_GPa": 77, "shear_modulus_in_GPa": 37, "Young's_modulus_in_GPa": 95}, "structure": {"cell": {"a": 5.737}, "sites": [["Sr", "4a", 0, 0, 0], ["F", "8c", 0.25, 0.25, 0.25]], "relaxed_in": "HSEsol", "starting_structure": "a measured one from the Crystallography Open Database"}, "notes_on_the_results": {"notes": ["Elastic constants in GPa (atoms relaxed under strains of about 1%): C₁₁ = 132, C₁₂ = 49.0, C₄₄ = 34.2.", "A polycrystal, by Hill's mean: bulk modulus 76.6 GPa, shear modulus 36.9 GPa, Young's modulus 95.5 GPa, Poisson's ratio 0.29.", "Held at the hybrid's lattice and not its own, and with its atoms relaxed, r²SCAN gives a bulk modulus of 84.4 GPa and a shear modulus of 36.8 GPa."]}, "run_times": {"this_calculation": ["r²SCAN relaxation in a fixed cell for the elastic constants, 3 runs (3 atoms, 7×7×7 k-mesh): from 1 s (1 step) to 4 s (3 steps) on 4 vCPUs (AMD EPYC), summing to 9 s.", "HSEsol relaxation in a fixed cell for the elastic constants, 2 runs (3 atoms, 4×4×4 k-mesh, 3 steps): 6 to 8 s each on 16 vCPUs (AMD EPYC).", "r²SCAN single point for the elastic constants, 4 runs (3 atoms): from 1 s (4×4×4 k-mesh) to 1 s (7×7×7 k-mesh) on 4 vCPUs (AMD EPYC), summing to 4 s.", "Together these used 4.6 vCPU-minutes."]}}